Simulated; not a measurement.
{"formula": "MnTiV4O12", "space_group": "C2", "property": "magnetic ordering temperature, exchange couplings and magnons", "method": {"name": "r²SCAN+U (U = 1.7 eV on Mn, 1.4 eV on Ti and 1 eV on V) fit to collinear orders' energies, with a classical Monte Carlo", "program": "The DFT code and UppASD 6.0.2", "known_error": "On oxides and fluorides with a U it was mostly too low, and came within a quarter of the measured ordering temperature for 7 of 9 in our first test but only 1 of 11 in a second, where it gave 0.1 to 2 times the measured one, and it was far too high for a ferromagnetic iodide."}, "notes": ["These values belong to the calculated collinear order, which may well not be the real one, and another order would have others.", "The couplings are from the energies of collinear orders, with the relaxed crystal held. 25 runs were made, in cells of up to 36 atoms. The k-meshes have 18 to 36 points.", "The model leaves out anisotropy, which can hold a collinear order against a small gain.", "The Curie–Weiss temperature is much rougher than an ordering temperature, and can have the wrong sign where couplings compete.", "A coupling's neighbours are the number of such pairs that an atom of its first site has, on average.", "With a U the couplings and magnons may still be too strong. Classical spins order too low, which can hide that in the temperature.", "An element's sites are numbered as they come in the structure.", "The remaining notes are on the crystal's structure and ground state.", "In our tests on oxides, the gap in r²SCAN with a U missed measured ones by 0.5 eV on average, and was about as often too wide as too narrow.", "r²SCAN+U can choose the wrong magnetic order, or give one to a crystal that really has none."], "caution": "Some of these results are doubtful; see the notes after them.", "values": {"neel_temperature_K": null, "mean_field_temperature_K": null, "curie_weiss_temperature_K": 11, "model_keeps_the_order": false, "magnon_bandwidth_meV": null, "mean_spins_with_what_they_induce_μB": {"Mn": 5.0, "V2": 1.0}, "chief_couplings": [{"pair": "Mn–V2", "distance_Å": 3.18, "neighbours": 2, "spins": "parallel", "J_meV": 3.83}, {"pair": "Mn–V2", "distance_Å": 4.94, "neighbours": 2, "spins": "parallel", "J_meV": 0.58}, {"pair": "Mn–V2", "distance_Å": 5.5, "neighbours": 2, "spins": "opposed", "J_meV": 0.14}, {"pair": "Mn–V2", "distance_Å": 5.63, "neighbours": 2, "spins": "opposed", "J_meV": -0.82}, {"pair": "Mn–V2", "distance_Å": 5.81, "neighbours": 2, "spins": "opposed", "J_meV": 0.48}, {"pair": "Mn–V2", "distance_Å": 5.93, "neighbours": 2, "spins": "opposed", "J_meV": -0.65}, {"pair": "V2–V2", "distance_Å": 4.44, "neighbours": 1, "spins": "parallel", "J_meV": -0.05}, {"pair": "V2–V2", "distance_Å": 5.56, "neighbours": 2, "spins": "parallel", "J_meV": 0.56}, {"pair": "V2–V2", "distance_Å": 6.17, "neighbours": 1, "spins": "parallel", "J_meV": 0.18}, {"pair": "V2–V2", "distance_Å": 6.35, "neighbours": 1, "spins": "parallel", "J_meV": -0.08}, {"pair": "V2–V2", "distance_Å": 6.44, "neighbours": 2, "spins": "opposed", "J_meV": 0.31}, {"pair": "V2–V2", "distance_Å": 6.9, "neighbours": 2, "spins": "opposed", "J_meV": 0.46}, {"pair": "Mn–Mn", "distance_Å": 5.56, "neighbours": 2, "spins": "parallel", "J_meV": 0.06}]}, "structure": {"cell": {"a": 10.503, "b": 8.955, "c": 5.562, "beta": 107.85}, "sites": [["Mn", "2a", 0, -0.0131, 0], ["Ti", "2b", 0, 0.1646, 0.5], ["V", "4c", 0.2193, 0.6828, 0.0512], ["V", "4c", 0.2197, 0.4779, 0.5696], ["O", "4c", 0.1051, 0.0189, 0.3983], ["O", "4c", 0.1082, 0.1595, 0.8615], ["O", "4c", 0.1272, 0.3224, 0.4703], ["O", "4c", 0.162, 0.5841, 0.2539], ["O", "4c", 0.1545, 0.6196, 0.7461], ["O", "4c", 0.1835, 0.8696, 1.0763]], "relaxed_in": "r²SCAN+U (U = 1.7 eV on Mn, 1.4 eV on Ti and 1 eV on V)", "starting_structure": "a calculated one from the Materials Project"}, "ground_state": {"method": "r²SCAN+U", "program": "dft", "energy_above_hull_meV_per_atom": 58, "magnetic_order": "antiferromagnetic", "kind_of_order_is_decided_in_this_method": false}, "notes_on_the_results": {"notes": ["They are fitted to E = −Σ J e·e over pairs of unit vectors, so a positive J favours parallel spins. There are 16 couplings, out to 6.9 Å, which take in those of longer bonds. Of the couplings, 3 are too small to tell from none, and taken as none. The fit has no separate term for one bond within that reach, at 6.90 Å, so its coupling is either missing or taken in by others. The fit misses the energies by 0.01 meV per spin, where those energies span 7.0 meV per spin.", "All of one atom's couplings add up to: Mn +10.6, V2 +4.89 meV. In such a sum each counts as positive where it favours this order. In the model, parallel spins lie 0.10 meV per spin above this order, with the structure held.", "Cooled in UppASD, the model ends in a spiral or canted state, 0.53 meV per spin below this order. That gain is 13.4% of the cooled state's energy. In that state the Mn–V2 pairs at 5.81 Å that are opposed in this order have a mean cosine of +0.49, and the V2–V2 pairs at 6.90 Å that are opposed in this order have a mean cosine of +0.86.", "In a classical Monte Carlo (UppASD) the cooled state orders at 12 K, against 31 K in mean field. Since that state isn't the collinear order that was calculated, neither of its temperatures is given as a value.", "With the same couplings, quantum spins that all had one S would have mean-field and Curie–Weiss temperatures (S + 1)/S times as large as these classical ones. But the model's moments differ in size, and if the real spins do too, no such factor holds.", "The remaining notes are on the crystal's structure and ground state.", "The crystal's relaxation moved far from the starting structure.", "The magnetic order is undecided, since the lowest states are too close to rank with confidence.", "The gap depends on the order: in r²SCAN+U and on the same k-points, another state, with a net moment of 7.0 μB per formula unit, has a gap that is 0.27 eV narrower."]}, "run_times": {"this_property": ["r²SCAN+U single point, 23 runs (spin-polarised): from 12 s (18 atoms, 36 k-points) to 51 s (36 atoms, 30 k-points) on 16 vCPUs, summing to 9.1 min.", "r²SCAN+U single point, 2 runs (18 atoms, 36 k-points, spin-polarised): 25 s each on 4 vCPUs (AMD EPYC).", "UppASD, classical Heisenberg Monte Carlo temperature scan with the model's ground state (6 spins and 44 couplings per cell, supercells of some thousands of spins): 37 s on 16 vCPUs (AMD EPYC).", "Together these used 2.6 vCPU-hours."]}}